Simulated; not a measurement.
{"formula": "Rb2UBr6", "space_group": "Fm-3m", "property": "magnetic ground state among collinear orders", "method": {"name": "r²SCAN+U (U = 1 eV on uranium)", "program": "dft", "known_error": "On oxides and halides of Ce and uranium we have tested it on only two measured magnets, which are too few to give its error."}, "notes": ["The moments are spins alone, and a site's is that within a sphere whose radius is about 0.4 of its atom's shortest bond.", "The values with spin–orbit coupling rest on a further run, with no atom moved and the spins started along c. All the others leave it out. A small change in an actinide's spin doesn't show that the coupling matters little.", "A real form can lie above another if it is made at high pressure or temperature. DFT can also misrank two forms, as r²SCAN puts rutile above anatase, and hcp Co above bcc.", "The moments on uranium are the spins alone, without the orbital moment, which opposes the spin and is usually as large or larger. The real moments on uranium, and their order, may be quite different, or they may vanish.", "In our tests on UO₂, CeO₂ and CeF₃, the gap in r²SCAN+U was about 1 to 3 eV too narrow (against the measured gaps in Chen and Kaltsoyannis, J. Phys. Chem. C 126, 11426, 2022; Lukens et al., Chemical Science, 2023; and Itoh et al., Journal of Luminescence, 2009).", "With spin–orbit coupling a gap in r²SCAN+U is usually too narrow, so it needn't be nearer the real one than the gap without.", "With a U, an order of the f orbitals can distort a crystal far more than it really does."], "caution": "Some of these results are doubtful; see the notes after them.", "structure": {"cell": {"a": 11.044}, "sites": [["Rb", "8c", 0.25, 0.25, 0.25], ["U", "4a", 0, 0, 0], ["Br", "24e", 0.2517, 0, 0]], "relaxed_in": "r²SCAN+U (U = 1 eV on uranium)", "starting_structure": "a calculated one from the Materials Project"}, "values": {"magnetic_order": "ferromagnetic", "kind_of_order_is_decided_in_this_method": false, "net_moment_μB_per_formula_unit": 2.0, "magnetisation_T": 0.069, "site_moments_μB": {"U": 1.96}, "with_spin_orbit": {"sizes_of_spin_moments_μB": {"U": 1.84}, "net_spin_moment_μB_per_formula_unit": 1.9}, "without_it_on_the_same_k_points": {"sizes_of_spin_moments_μB": {"U": 1.96}, "net_spin_moment_μB_per_formula_unit": 2.0}, "list_of_orders": [{"order": "spins opposed in 2/3 of the U–U pairs at 7.79 Å and 1/3 at 7.83 Å", "energy_meV_per_magnetic_atom": -0.2}, {"order": "spins opposed in 2/3 of the U–U pairs at 7.79 Å and 2/3 at 7.83 Å", "energy_meV_per_magnetic_atom": -0.2}, {"order": "parallel spins", "energy_meV_per_magnetic_atom": 0}, {"order": "spins opposed in none of the U–U pairs at 7.79 Å and all at 7.83 Å", "energy_meV_per_magnetic_atom": 0.1}]}, "ground_state": {"method": "r²SCAN+U", "program": "dft", "energy_above_hull_meV_per_atom": 11}, "notes_on_the_results": {"notes": ["By their coarse meshes of k-points, the list's energies can be several meV off.", "The crystal's relaxation began in space group I4/mmm with 9 atoms in the primitive cell, and ended within 0.03 Å of the higher symmetry of space group Fm-3m.", "The crystal lies 11 meV per atom above another structure of this formula, one from Alexandria in space group P2_1/c.", "The magnetic order is undecided, since the lowest states are too close to rank with confidence. One of them has opposed spins and no net moment, and the values are for another. The spins lie 7.8 Å or more apart and hardly couple, so they would be paramagnetic at all but the lowest temperatures.", "No state is clearly lower than this one, of those found from five collinear starts. The list's distances and energies, per U, are from rougher runs with fewer k-points, on the structure relaxed from parallel spins. With the full k-points, and relaxed only where that promised a gain, the best other state lies 0.2 meV per U lower. That is so slight that parallel spins are shown by convention. The gap depends on the order: in r²SCAN+U and on the same k-points, another state, with opposed spins and no net moment, has a gap that is 0.11 eV wider. The list leaves out the state without moments, which lies at +1177.", "An order of the f orbitals strains the crystal by up to 0.5% and shifts atoms by up to 0.03 Å, which is averaged out in the structure that is given.", "The electrons with a U may settle in several states, and this is the lowest that a search found in this cell. The orbitals with a U have less symmetry than the starting structure, and the atoms were free to follow. A run that starts from free atoms' orbitals, with high parallel spins, ends instead in another insulating state. That lies 39 meV per atom above the lowest state that a search of the orbitals finds, with both on a starting guess that a learned potential had relaxed and DFT hadn't."]}}